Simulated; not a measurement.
{"formula": "Ca6MgAg", "space_group": "I4/mmm", "property": "plasma frequency and Fermi velocity", "method": {"name": "r²SCAN", "program": "The DFT code and BoltzTraP2 26.3.1", "known_error": "In our tests on 28 metals, its plasma frequencies missed the measured ones by 13% in the median and were mostly too high, most of all in the magnets Fe and FeSn, at 1.7 and 2.6 times the measured."}, "notes": ["BoltzTraP2 interpolated the bands from 3091 irreducible k-points. The sums over the Fermi surface are at 300 K, without spin–orbit coupling, averaged over magnetic domains. The plasma frequency is Drude's, unscreened. All electrons are taken to have one mean free path λ, which isn't calculated. Correlations that make electrons heavier are left out.", "These are the figures of the magnetic order that is given, and can change much with that order."], "values": {"plasma_frequency_eV": 3.26, "rms_fermi_velocity_1e5_m_per_s": 4.48, "resistivity_times_mean_free_path_1e-16_ohm_m2": 23.4, "lowest_plasma_frequency_eV": 2.11, "highest_plasma_frequency_eV": 3.7, "resistivity_times_mean_free_path_along_best_axis_1e-16_ohm_m2": 18.9, "resistivity_times_mean_free_path_along_worst_axis_1e-16_ohm_m2": 45.0}, "structure": {"cell": {"a": 5.431, "c": 19.267}, "sites": [["Ca", "4e", 0, 0, 0.2477], ["Ca", "8g", 0, 0.5, 0.0985], ["Mg", "2a", 0, 0, 0], ["Ag", "2b", 0, 0, 0.5]], "relaxed_in": "r²SCAN", "starting_structure": "a calculated one from the Alexandria database"}, "ground_state": {"method": "r²SCAN", "program": "dft", "energy_above_hull_meV_per_atom": null, "magnetic_order": "antiferromagnetic"}, "notes_on_the_results": {"notes": ["The plasma frequency is 3.70 eV in the ab plane and 2.11 along c, with a root mean square of 3.26. On their own k-mesh, these sums have 0.72 states per eV and atom at the Fermi level.", "The resistivity times λ is 18.9 × 10⁻¹⁶ Ω m² in the ab plane and 45.0 along c, with a harmonic mean of 23.4.", "The remaining notes are on the crystal's structure and ground state.", "The spin density's absolute value adds up to 1.44 μB per formula unit, and the moments within atomic spheres, without their signs, to 0.04. Before it's relaxed, this state lies 2.5 meV per atom below the one without spin, and 3.0 on a finer k-mesh. DFT often gives a metal weak moments that the real one lacks, so this one's may not be real.", "The energy above the hull has no value, since the competing phases weren't searched for spins that no one atom holds, which could lower them too. The crystal's state without spin lies at least 53 meV per atom above the hull, by our list of measured and predicted phases in the same method, and perhaps much more."]}, "run_times": {"this_property": ["r²SCAN single point with band energies, 2 runs (16 atoms, 200 k-points, spin-polarised): 5.2 min (bands at 80 k-points) and 5.3 min (bands at 36 k-points) on 4 vCPUs (Intel Xeon).", "r²SCAN single point with band energies, 14 runs (16 atoms, 200 k-points, spin-polarised): from 1.9 min (bands at 170 k-points) to 13 min (bands at 618 k-points) on 16 vCPUs (Intel Xeon), summing to 68 min.", "BoltzTraP2, band interpolation and Boltzmann transport, 6 runs (16 atoms, 22 bands): from 4 s (36 irreducible k-points) to 79 s (3,091 irreducible k-points) on 4 vCPUs, summing to 2.1 min.", "Together these used 19 vCPU-hours."]}}